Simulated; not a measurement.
{"formula": "CsTlBr4", "space_group": "P2_12_12_1", "property": "Pockels effect", "method": {"name": "r²SCAN perturbation theory for χ⁽²⁾, the Raman tensors and the Born charges, and r²SCAN+rVV10 finite displacements for the vibrations at Γ, in a clamped cell at 0 K and at low optical frequency", "program": "The DFT code, with our own scripts for combining those by Veithen, Gonze and Ghosez's formula", "known_error": "In our tests on ten bulk crystals with gaps over 1.5 eV in r²SCAN, a main entry was typically 16% from the measured one and 0.6 to 1.3 times it, but three or four times off against films of AlN and GaN, and other entries were rougher."}, "notes": ["r is in Voigt's notation, with x, y and z along a, b and c. Symmetry gives the entries that aren't listed, and all change sign in the inverted crystal.", "Each largest value is over all polarisations of the light and directions of the field. The field's sense, which isn't given, is the one that makes r positive, and its parts' signs follow that.", "A field E changes the refractive index n by −n³rE/2.", "The tests that give the known error had no compound of Tl.", "The values leave out spin–orbit coupling.", "The remaining notes are on the crystal's structure and ground state.", "The gap of a halide in r²SCAN+rVV10 is typically 25 to 35% too narrow, by our tests."], "values": {"largest_r_pm_per_V": 5.07, "largest_n3r_pm_per_V": 34.3, "largest_n3r_over_the_permittivity_along_the_field_pm_per_V": 4.57, "of_the_largest_r": {"light_polarised": "at θ = 45° from z and φ = 0° from x", "field": "along b", "electrons_part_pm_per_V": 1.88, "ions_part_pm_per_V": 3.19, "clamped_permittivity_along_the_field": 7.5, "vibrations_that_give_most": [{"frequency_cm-1": 62, "part_pm_per_V": 3.81, "kinetic_energy": "83% on Br and 14% on Tl"}]}, "r_pm_per_V": {"r52": 5.07, "r63": 2.97, "r41": 2.65}, "electrons_parts_pm_per_V": {"r52": 1.88, "r63": 1.89, "r41": 1.88}, "ions_parts_pm_per_V": {"r52": 3.19, "r63": 1.08, "r41": 0.77}, "refractive_indices_for_light_polarised": {"along a": 1.887, "along b": 1.888, "along c": 1.894}}, "structure": {"cell": {"a": 6.71, "b": 7.519, "c": 17.479}, "sites": [["Cs", "4a", 0.0909, 0.0413, 0.3674], ["Tl", "4a", 0.0826, 0.033, 0.6308], ["Br", "4a", 0.042, 0.0371, 0.1575], ["Br", "4a", 0.0815, 0.3022, 0.9574], ["Br", "4a", 0.0808, 0.6046, 0.7382], ["Br", "4a", 0.0891, 0.3263, 0.5507]], "relaxed_in": "r²SCAN+rVV10", "starting_structure": "a calculated one from the Materials Project"}, "ground_state": {"method": "r²SCAN+rVV10", "program": "dft", "energy_above_hull_meV_per_atom": 4, "magnetic_order": "none"}, "notes_on_the_results": {"notes": ["The electrons' response keeps r²SCAN's own gap, which is about 2.2 eV on its k-mesh, though a mesh can miss the band edges. The cell is clamped, as above its acoustic resonances, so the part that a piezoelectric strain adds is left out.", "The product n³r is largest for about the same light and field as r.", "The ratio of n³r to the clamped permittivity along the field is largest for about the same light and field as r."]}, "run_times": {"this_property": ["r²SCAN DFPT Raman tensors and χ⁽²⁾ with their ground state (24 atoms, 24 k-points, further k-points of its own for the field's response): 4.4 min on 16 vCPUs (AMD EPYC).", "r²SCAN+rVV10 finite-difference Γ-point phonons with their ground state (24 atoms, 18 k-points): 3.4 min on 16 vCPUs (AMD EPYC).", "r²SCAN DFPT permittivity and Born charges with their ground state (24 atoms, 18 k-points, further k-points of its own for the field's response): 30 s on 16 vCPUs (AMD EPYC).", "Together these used 2.2 vCPU-hours."]}}